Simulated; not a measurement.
{"formula": "Sc6SnP2Se3", "space_group": "C2/m", "property": "plasma frequency and Fermi velocity", "method": {"name": "r²SCAN", "program": "The DFT code and BoltzTraP2 26.3.1", "known_error": "In our tests on 28 metals, its plasma frequencies missed the measured ones by 13% in the median and were mostly too high, most of all in the magnets Fe and FeSn, at 1.7 and 2.6 times the measured."}, "notes": ["BoltzTraP2 interpolated the bands from 614 irreducible k-points. The sums over the Fermi surface are at 300 K, without spin–orbit coupling. The plasma frequency is Drude's, unscreened. All electrons are taken to have one mean free path λ, which isn't calculated. Correlations that make electrons heavier are left out."], "structure": {"cell": {"a": 16.979, "b": 3.842, "c": 7.863, "beta": 103.66}, "sites": [["Sc", "4i", 0.1712, 0, 0.1071], ["Sc", "4i", 0.1743, 0, 0.5715], ["Sc", "4i", 0.4934, 0, 0.7373], ["Sn", "2a", 0, 0, 0], ["P", "4i", 0.3321, 0, 0.6629], ["Se", "2c", 0, 0, 0.5], ["Se", "4i", 0.3347, 0, 0.1682]], "relaxed_in": "r²SCAN", "starting_structure": "a calculated one from the Alexandria database"}, "values": {"plasma_frequency_eV": 3.3, "rms_fermi_velocity_1e5_m_per_s": 4.72, "resistivity_times_mean_free_path_1e-16_ohm_m2": 23.0, "lowest_plasma_frequency_eV": 2.59, "highest_plasma_frequency_eV": 3.64, "resistivity_times_mean_free_path_along_best_axis_1e-16_ohm_m2": 18.7, "resistivity_times_mean_free_path_along_worst_axis_1e-16_ohm_m2": 33.5}, "ground_state": {"method": "r²SCAN", "program": "dft", "energy_above_hull_meV_per_atom": 55, "magnetic_order": "none"}, "notes_on_the_results": {"notes": ["The plasma frequency is 3.64 eV along b, 3.56 at 8° from the normal to the bc plane and 2.59 at 8° from c, with a root mean square of 3.30. On their own k-mesh, these sums have 0.39 states per eV and atom at the Fermi level.", "The resistivity times λ is 18.7 × 10⁻¹⁶ Ω m² along b, 21.3 at 9° from the normal to the bc plane and 33.5 at 9° from c, with a harmonic mean of 23.0."]}, "run_times": {"this_property": ["r²SCAN single point with band energies, 5 runs (12 atoms, 200 k-points): from 13 s (bands at 86 k-points) to 39 s (bands at 614 k-points) on 16 vCPUs (AMD EPYC), summing to 1.8 min.", "BoltzTraP2, band interpolation and Boltzmann transport, 3 runs (12 atoms, 6 bands): from 3 s (86 irreducible k-points) to 3 s (614 irreducible k-points) on 4 vCPUs (Intel Xeon), summing to 9 s.", "Together these used 30 vCPU-minutes."]}}